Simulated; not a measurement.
{"formula": "CuInO(PO4)", "space_group": "Pnma", "property": "magnetic ground state among collinear orders", "method": {"name": "r²SCAN", "program": "dft", "known_error": "On insulators without a U in our tests, it told rightly whether a magnet has a net moment or is an antiferromagnet in 124 of 135, missed measured ordered moments by 0.4 μB on average, and gave an order to 9 of 22 that really have none. Its competing phases and elements may have used one too. Put on one zero, their energies agreed within 0.13 meV per atom in nine of ten, but about one magnetic run in fifty ended in another state."}, "notes": ["The moments are spins alone, and a site's is that within a sphere whose radius is about 0.4 of its atom's shortest bond.", "A label such as O4 counts that element's sites, in the structure's order."], "caution": "Some of these results are doubtful; see the notes after them.", "values": {"magnetic_order": "antiferromagnetic", "kind_of_order_is_decided_in_this_method": true, "net_moment_μB_per_formula_unit": 0.0, "site_moments_μB": {"Cu": [0.67, -0.67], "O4": [0.05, -0.05]}, "list_of_orders": [{"order": "the ground state's order (spins opposed in all of the Cu–Cu pairs at 3.32 Å, half at 5.35 Å and all at 7.28 Å)", "energy_meV_per_magnetic_atom": -8.6}, {"order": "spins opposed in all of the Cu–Cu pairs at 3.32 Å, none at 5.35 Å and none at 7.28 Å", "energy_meV_per_magnetic_atom": -8.2}, {"order": "spins opposed in all of the Cu–Cu pairs at 3.32 Å, half at 5.35 Å and none at 7.28 Å", "energy_meV_per_magnetic_atom": -8.2}, {"order": "spins opposed in all of the Cu–Cu pairs at 3.32 Å, all at 5.35 Å and none at 7.28 Å", "energy_meV_per_magnetic_atom": -8.1}, {"order": "parallel spins", "energy_meV_per_magnetic_atom": 0}]}, "structure": {"cell": {"a": 7.84, "b": 6.645, "c": 7.277}, "sites": [["Cu", "4a", 0, 0, 0], ["In", "4c", 0.1774, 0.25, 0.2874], ["P", "4c", 0.3951, 0.25, 0.8583], ["O", "4c", 0.0681, 0.25, 0.5489], ["O", "4c", 0.2457, 0.25, 0.9925], ["O", "4c", 0.4319, 0.25, 0.3762], ["O", "8d", 0.1215, 0.563, 0.2308]], "relaxed_in": "r²SCAN", "starting_structure": "a measured one from the Crystallography Open Database"}, "ground_state": {"method": "r²SCAN", "program": "dft", "energy_above_hull_meV_per_atom": 15}, "notes_on_the_results": {"notes": ["By their coarse meshes of k-points, the list's energies can be several meV off.", "Spins are opposed in all of the Cu–Cu pairs at 3.32 Å.", "This is the lowest state found from 16 collinear starts. The list's distances and energies, per Cu, are from rougher runs with fewer k-points, on the structure relaxed from parallel spins. With the two compared states relaxed and with the full k-points, this state lies 9.0 meV per Cu below parallel spins. The list leaves out further states, from −4.9 up.", "Without a U, the gap in r²SCAN of a compound with moments on an open d shell can be several times too narrow."]}}